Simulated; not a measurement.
{"formula": "Bi2SiO5", "space_group": "Cmc2_1", "property": "point defect", "of": {"defect": "interstitial H"}, "method": {"name": "HSE06 supercell at one k-point, with the atoms held where r²SCAN left them after a search in PBEsol, and corrected for its size", "program": "VASP 6.6.1, with our DFT code for the band gap and the permittivities, and pydefect 0.10.1 for the correction", "known_error": "Hydrogen's levels were 0.09 eV from measured ones on average in eight semiconductors, though in wide gaps it came out deep where a shallow state is also seen."}, "notes": ["Charges from +1 to −1 were calculated, in a supercell of 64 atoms whose images lie 9.7 Å apart. There, at one mean-value k-point, away from Γ, VASP relaxed eleven defect structures with PBEsol, and then, with r²SCAN, the best at each charge that the defect held. A relaxation stops, often at its first step in the second functional, once it is predicted to gain under 4 meV more in the first or 8 meV in the second, and that gain is counted. One that runs out of steps may have up to 50 meV left. The size correction (after Kumagai and Oba) uses a static permittivity of 16 to 46 by axis.", "Only its likeliest places were calculated, so a lower one may have been missed. Only the nearest neighbours are listed, so longer bonds may be left out.", "In such a compound of Bi, HSE06's gap may be too wide as well as too narrow, and the levels' depths err with it.", "The remaining notes are on the crystal's structure and ground state.", "With spin–orbit coupling a gap in r²SCAN is usually too narrow, so it needn't be nearer the real one than the gap without."], "structure": {"cell": {"a": 15.236, "b": 5.49, "c": 5.34}, "sites": [["Bi", "8b", 0.1654, 0.2186, 0], ["Si", "4a", 0, 0.3223, 0.4382], ["O", "4a", 0, 0.4777, 0.7036], ["O", "8b", 0.0909, 0.1741, 0.4179], ["O", "8b", 0.2512, 0.4864, 0.2248]], "relaxed_in": "r²SCAN", "starting_structure": "a calculated one from the Materials Project"}, "values": {"host_band_gap_eV": 4.02, "stable_charges": [1, -1], "transition_levels": [{"charges": "+1/-1", "above_valence_band_eV": 3.44, "below_conduction_band_eV": 0.58}]}, "ground_state": {"method": "r²SCAN", "program": "our DFT code", "energy_above_hull_meV_per_atom": 11, "magnetic_order": "none"}, "notes_on_the_results": {"notes": ["VASP then ran HSE06 on three of the defect's structures and on the perfect cell, with the atoms held. Those are the states that were stable in r²SCAN or might become so, and the hybrid hasn't tested any other charge. The valence-band top is the perfect cell's highest level, moved by r²SCAN's step from its k-point to the true top, and the gap of 4.0 eV is HSE06's by our DFT code. These values leave out spin–orbit coupling, which narrows the ground state's gap by 0.35 eV.", "As the Fermi level rises through the gap, the defect's charge goes from +1 to −1. (+1/−1) lies 3.44 eV above the valence-band top and 0.58 eV below the conduction-band bottom. It takes more than one electron at once (negative U), and there the charge 0 lies 0.58 eV higher by a hydrogen-like estimate.", "Counting from the valence-band top, the study from r²SCAN's energies, in the same gap, has (+1/−1) at 3.30 eV.", "At a charge of +1, it has 1 O at 0.97 Å. At a charge of −1, it has 1 Si at 1.54 Å.", "The remaining notes are on the crystal's structure and ground state.", "Without spin–orbit coupling, a wide gap in r²SCAN of an oxide of Bi is typically within about 10% of the measured edge of absorption."]}, "run_times": {"this_property": ["Our DFT code, HSE06 single point (16 atoms, 24 k-points): 20 s on 16 vCPUs (AMD EPYC).", "Our DFT code, r²SCAN single point with band energies (16 atoms, 100 k-points, bands at 4 k-points): 19 s on 4 vCPUs (AMD EPYC).", "Our DFT code, r²SCAN DFPT Γ-point phonons, permittivity and Born charges with their ground state (16 atoms, 36 k-points, 36-point k-mesh for the density and further k-points of its own for the field's response): 72 s on 4 vCPUs (AMD EPYC 9R05).", "Our DFT code, r²SCAN DFPT Γ-point phonons with their ground state (16 atoms, 200 k-points): 54 s on 16 vCPUs (AMD EPYC).", "pydefect, finite-size charge corrections, 13 runs: 2 to 4 s each on 4 vCPUs, summing to 35 s.", "Its runs, timed or not, include those on the perfect crystal, and the semilocal search for the defect's structures."]}}